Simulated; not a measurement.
{"formula": "K4ZnP2", "space_group": "R-3m", "property": "Seebeck coefficient against doping and temperature", "of": {"carriers": "electrons"}, "method": {"name": "Boltzmann equation at a constant relaxation time, on HSE06's bands with spin–orbit coupling, as our own script fitted them to its levels and r²SCAN's", "program": "The DFT code and BoltzTraP2 26.3.1", "known_error": "In our only tests with gaps over 1 eV in r²SCAN, on three oxides and TiCoSb, whose gaps reach 2.2 eV, it fell short of all 14 measured coefficients, typically by a third. Our checks add no k-points between the lines that a note describes, so a value can occasionally be off by several times what they show, above all where many bands cross near an edge, as in a supercell."}, "notes": ["Each mass is that of one parabolic band with as many electrons and the same conductivity or Seebeck coefficient.", "The values without an axis are for grains of all orientations side by side.", "While one sign of carrier conducts, the coefficient depends on how the relaxation time changes with energy, and not on its length. The second set of values has scattering in proportion to the density of states, which in doped crystals missed measurements by more, nearly always falling short, and sometimes had the wrong sign.", "The highest power factor is sought among the dopings of 10¹⁷ to 10²¹ per cm³ that give the coefficient the carriers' own sign, and leave the Fermi level within 0.5 eV of the gap.", "Doping only moves the Fermi level in the static crystal's bands, which is crude at 10²¹ per cm³. Phonon drag and polarons are left out, and whether the crystal can be so doped or so heated isn't calculated.", "The remaining notes are on the crystal's structure and ground state.", "The gap in r²SCAN+rVV10 is typically 20 to 30% too narrow, by our tests."], "caution": "Some of these results are doubtful; see the notes after them.", "values": {"net_doping_per_cm3": [1e+18, 1e+19, 1e+20, 1e+21], "seebeck_coefficient_microvolt_per_K": {"300 K": [-334, -152, -41, null], "600 K": [-424, -232, -81, null], "900 K": [-479, -284, -116, null]}, "seebeck_coefficient_with_scattering_by_density_of_states_microvolt_per_K": {"300 K": [-289, -114, -22, null], "600 K": [-376, -186, -47, null], "900 K": [-426, -233, -71, null]}, "seebeck_coefficient_by_axis_microvolt_per_K": {"a": {"300 K": [-334, -152, -41, null], "600 K": [-424, -232, -80, null], "900 K": [-478, -284, -116, null]}, "c": {"300 K": [-335, -153, -42, null], "600 K": [-425, -233, -81, null], "900 K": [-479, -284, -116, null]}}, "conductivity_over_relaxation_time_1e18_per_ohm_m_s": {"300 K": [0.095, 0.94, 8.5, null], "600 K": [0.092, 0.91, 8.3, null], "900 K": [0.088, 0.87, 8.1, null]}, "conductivity_over_relaxation_time_by_axis_1e18_per_ohm_m_s": {"a": {"300 K": [0.092, 0.91, 8.2, null], "600 K": [0.089, 0.88, 8.0, null], "900 K": [0.085, 0.84, 7.8, null]}, "c": {"300 K": [0.1, 1.0, 9.0, null], "600 K": [0.097, 0.96, 8.9, null], "900 K": [0.094, 0.93, 8.6, null]}}, "undoped_seebeck_coefficient_microvolt_per_K": {"900 K": -836}, "undoped_seebeck_coefficient_with_scattering_by_density_of_states_microvolt_per_K": {"900 K": -879}, "undoped_seebeck_coefficient_by_axis_microvolt_per_K": {"a": {"900 K": -792}, "c": {"900 K": -920}}, "undoped_conductivity_over_relaxation_time_1e18_per_ohm_m_s": {"900 K": 0.00047}, "undoped_conductivity_over_relaxation_time_by_axis_1e18_per_ohm_m_s": {"a": {"900 K": 0.00046}, "c": {"900 K": 0.00048}}, "undoped_carriers_of_each_sign_per_cm3": {"900 K": 5100000000000000.0}, "fermi_level_above_the_conduction_band_bottom_eV": {"300 K": [-0.03, 0.05, 0.25, null], "600 K": [-0.12, 0.01, 0.24, null], "900 K": [-0.24, -0.05, 0.23, null]}, "conductivity_mass_in_electron_masses": {"300 K": [0.3, 0.3, 0.33, null], "600 K": [0.31, 0.31, 0.34, null], "900 K": [0.32, 0.32, 0.35, null]}, "seebeck_mass_in_electron_masses": {"300 K": [0.29, 0.29, 0.3, null], "600 K": [0.29, 0.29, 0.3, null], "900 K": [0.3, 0.3, 0.31, null]}, "highest_power_factor_over_relaxation_time_1e10_W_per_m_K2_s": {"300 K": 2.2, "600 K": 6.1, "900 K": 11}, "doping_at_that_power_factor_per_cm3": {"300 K": 1e+19, "600 K": 4e+19, "900 K": 7e+19}, "seebeck_coefficient_at_that_power_factor_microvolt_per_K": {"300 K": -134, "600 K": -134, "900 K": -134}, "gap_of_these_bands_eV": 1.69}, "structure": {"cell": {"a": 5.591, "c": 25.972}, "sites": [["K", "6c", 0, 0, 0.2084], ["K", "6c", 0, 0, 0.384], ["Zn", "3a", 0, 0, 0], ["P", "6c", 0, 0, 0.0844]], "relaxed_in": "r²SCAN+rVV10", "starting_structure": "a measured one from the Crystallography Open Database"}, "ground_state": {"method": "r²SCAN+rVV10", "program": "dft", "energy_above_hull_meV_per_atom": 0, "magnetic_order": "none"}, "notes_on_the_results": {"notes": ["The bands are r²SCAN's, corrected by a fit to HSE06's own levels at 45 k-points. Near the edges the fit misses a point that is left out of it by about 1 meV, on average.", "The bands have a gap of 1.69 eV, against a gap of 1.39 eV in r²SCAN with spin–orbit coupling.", "Within 0.3 eV of their bottom, the conduction bands have minima at Γ (one valley).", "The sums count the calculated bands' states within 1.2 eV of the band edges, with BoltzTraP2's limit on the Fermi function's argument (fd._FD_XMAX) set to 60. For the second set, our script finds the mean squared velocity at each energy in bins of 0.005 meV, on up to eight randomly shifted k-meshes.", "BoltzTraP2 interpolated the bands from 312 k-points that symmetry leaves distinct, and misses further points near the edges by about 1 meV. The crystal's lattice planes lie up to 8.7 Å apart, so each k-point near a band edge was put on a line of 16 across the zone, at right angles to those planes. As a check, the sums were repeated with lines of half as many, and with a Fourier series that is smoother from one line to the next, each time with other random shifts. That changes the given tables of Seebeck coefficients and conductivities by 1% or less, with a coefficient's size taken as at least 86 μV/K and at most 500.", "The undoped values hang on the gap, and the coefficient above all on the assumption that electrons and holes have the same relaxation time. At 900 K they hold only for a perfect crystal, since a real one's defects can outnumber so few carriers. At 300 and 600 K so few carriers cross the gap that they aren't given.", "A null Seebeck coefficient at one doping is where the Fermi level would lie over 0.5 eV beyond the gap, which wasn't calculated."]}, "run_times": {"this_property": ["r²SCAN single point, 2 runs (7 atoms): 6 s (49 k-points) and 10 s (196 k-points) on 4 vCPUs (AMD EPYC).", "r²SCAN single point with band energies, 2 runs (7 atoms, 49 k-points): 6 s (bands at 8 k-points) and 8 s (bands at 36 k-points) on 4 vCPUs (AMD EPYC).", "r²SCAN+SOC single point with band energies, 3 runs (7 atoms, 49 k-points): from 7 s (bands at 22 k-points) to 15 s (bands at 92 k-points) on 16 vCPUs (AMD EPYC), summing to 33 s.", "r²SCAN+SOC single point with band energies, 2 runs (7 atoms, 49 k-points): 8 s (bands at 2 k-points) and 18 s (bands at 7 k-points) on 4 vCPUs.", "Gaussian-process model of a hybrid's correction to the bands, 3 runs: 1 s each on 4 vCPUs (Intel Xeon), summing to 3 s.", "HSE06+SOC single point with band energies, 2 runs (7 atoms, 36 k-points, light settings): 80 s (bands at 17 k-points) and 96 s (bands at 21 k-points) on 16 vCPUs (AMD EPYC).", "r²SCAN+SOC single point with band energies (7 atoms, 49 k-points, bands at 210 k-points): 23 s on 16 vCPUs (Intel Xeon).", "BoltzTraP2, band interpolation and Boltzmann transport, 3 runs (7 atoms, 6 bands): from 11 s to 12 s (both of those: 312 irreducible k-points) on 4 vCPUs (AMD EPYC), summing to 34 s.", "BoltzTraP2, band interpolation and search for valleys (7 atoms, 6 bands, 108 irreducible k-points): 4 s on 4 vCPUs (AMD EPYC).", "Together these used 68 vCPU-minutes."]}}